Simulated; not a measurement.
{"formula": "YAgP2S6", "space_group": "P-31c", "property": "dielectric response", "method": {"name": "r²SCAN perturbation theory for the field, and r²SCAN+rVV10 finite displacements for the vibrations, at 0 K", "program": "dft", "known_error": "In our tests against measurements, in r²SCAN, electronic permittivities over 5, in transition metals' compounds, were typically 16% too high (12 crystals), and static ones under 20 in those compounds were 13% off (10, mostly measured at room temperature)."}, "notes": ["The indices and the reflectance, at normal incidence, hold well below the gap and above the vibrations, and the polarisability is by Clausius and Mossotti's relation. A single permittivity is a mean over directions, and the single index and the reflectance follow from the mean electronic permittivity. The principal indices are listed lowest first, and the birefringence is their spread.", "Tensors have x along a and y in the plane of a and b, and a Born tensor is that of the atom at its site's listed position, with a row for each direction of the field.", "The listed frequencies are harmonic, at Γ and transverse, with each degenerate set given once. Stability away from Γ wasn't calculated.", "The remaining notes are on the crystal's structure and ground state.", "r²SCAN+rVV10 puts Cu's and Ag's filled d levels too high, so such a compound's gap is typically 0.6 to 1.1 eV too narrow, and can close."], "caution": "Some of these results are doubtful; see the notes after them.", "structure": {"cell": {"a": 6.312, "c": 13.005}, "sites": [["Ag", "2c", "1/3", "2/3", 0.25], ["Y", "2a", 0, 0, 0.25], ["P", "4f", "1/3", "2/3", 0.664], ["S", "12i", 0.0289, 0.3555, 0.6193]], "relaxed_in": "r²SCAN+rVV10", "starting_structure": "a guess, made by putting other elements into another crystal's structure, and relaxing or resizing it with learned potentials"}, "values": {"static_permittivity": 9.38, "electronic_permittivity": 5.54, "ionic_permittivity": 3.84, "refractive_index": 2.35, "principal_refractive_indices": [2.075, 2.481, 2.481], "birefringence": 0.406, "reflectance_below_the_gap": 0.163, "electronic_polarisability_Å3_per_formula_unit": 32.2, "static_permittivity_tensor": [[11.4, 0, 0], [0, 11.4, 0], [0, 0, 5.38]], "electronic_permittivity_tensor": [[6.15, 0, 0], [0, 6.15, 0], [0, 0, 4.31]], "born_charges_e": [{"site": "Ag", "mean": 1.18, "tensor": [[1.35, 0, 0], [0, 1.35, 0], [0, 0, 0.84]]}, {"site": "Y", "mean": 3.36, "tensor": [[4.06, 0, 0], [0, 4.06, 0], [0, 0, 1.95]]}, {"site": "P", "mean": 2.32, "tensor": [[3.13, -0.18, 0], [0.18, 3.13, 0], [0, 0, 0.7]]}, {"site": "S", "mean": -1.53, "tensor": [[-1.29, -0.38, -0.12], [-0.27, -2.6, 0.21], [-0.11, -0.03, -0.7]]}], "infrared_active_frequencies_cm-1": [14, 47, 104, 105, 150, 182, 185, 215, 257, 274, 322, 445, 560, 565], "permittivity_that_each_adds": [0.15, 1.02, 0.1, 0.24, 0.44, 0.01, 0.49, 0.33, 0.12, 0.32, 0.07, 0.02, 0.09, 0.42], "other_optical_frequencies_cm-1": [14, 26, 51, 56, 109, 111, 152, 164, 165, 181, 187, 218, 238, 247, 263, 277, 330, 376, 378, 447, 558, 560, 561, 567], "highest_polar_longitudinal_frequency_cm-1": 601}, "ground_state": {"method": "r²SCAN+rVV10", "program": "dft", "energy_above_hull_meV_per_atom": 3, "magnetic_order": "none"}, "notes_on_the_results": {"notes": ["Of the 3.84 that the ions add to the mean permittivity, 1.02 comes from the vibration at 47 cm⁻¹ (kinetic energy 75% Ag and 12% S), 0.49 from that at 185 cm⁻¹ (94% S) and 0.44 from that at 150 cm⁻¹ (58% S, 32% Y and 10% P). The lowest vibration that adds 0.1 or more is at 14 cm⁻¹ (61% Ag, 18% Y and 18% S), and adds 0.15. The polar vibrations' mean frequency, weighted by what each adds and taken over inverse squares, is 54 cm⁻¹.", "The lowest optical vibration's kinetic energy is 61% Ag, 18% Y and 18% S, and the highest one's 61% P and 39% S.", "The lowest frequency is too near zero to tell whether the crystal would distort, since for such a vibration a real one under 20 cm⁻¹ can't be told from an imaginary one.", "The structure's symmetry forbids piezoelectricity."]}, "run_times": {"this_property": ["r²SCAN+rVV10 finite-difference Γ-point phonons with their ground state (20 atoms, 48 k-points): 64 s on 16 vCPUs (AMD EPYC).", "r²SCAN DFPT permittivity and Born charges with their ground state (20 atoms, 48 k-points, further k-points of its own for the field's response): 25 s on 16 vCPUs (AMD EPYC).", "Together these used 24 vCPU-minutes."]}}